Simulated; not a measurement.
{"formula": "ThRh3", "space_group": "Pm-3m", "property": "relaxed structure and ground state", "method": {"name": "HSEsol", "program": "dft", "in_general": "The crystal is relaxed with density functional theory in a plane-wave PAW code, using HSEsol, a hybrid of PBEsol with a quarter of exact exchange at short range, with spin. DFT starts from a learned potential's guess (PET-MAD or PET-OMat) where that lies near the starting structure, and from the starting structure too where the guess goes far. A few collinear magnetic orders are tried wherever a moment survives, and the relaxation keeps the starting symmetry unless such an order lowers it. All this is at 0 K, for perfectly ordered crystals, without zero-point energy, spin–orbit coupling, a Hubbard U or long-range dispersion forces. Here r²SCAN relaxes each crystal first and searches its magnetic orders. HSEsol then relaxes it again on a coarser k-mesh, and its energy is corrected to the usual mesh by the change that r²SCAN shows between the two. In HSE06, where we tested it, that leaves an error of about 2 meV per atom in an insulator, and up to 20 in a metal. Where both functionals give a crystal no moments and a gap of over 0.15 eV, and r²SCAN shows that the coarser mesh displaces its structure, that is corrected in the same way.", "caveats": ["HSEsol keeps HSE06's screening length, which HSE06's authors chose partly by its agreement with 13 solids' measured band gaps."]}, "notes": ["Thorium has no stable isotope, so this crystal is radioactive.", "HSEsol began from r²SCAN's result, and ran on a coarser k-mesh. Its energy is corrected to the usual mesh by the change that r²SCAN shows between the two, which in a metal leaves it uncertain by 5 to 20 meV per atom."], "values": {"volume_Å3_per_atom": 16.63, "density_g_per_cm3": 13.5, "formation_energy_eV_per_atom": -0.896, "band_gap_eV": 0.0, "magnetic_order": "none"}, "structure": {"cell": {"a": 4.051}, "sites": [["Th", "1a", 0, 0, 0], ["Rh", "3c", 0, 0.5, 0.5]], "relaxed_in": "HSEsol", "starting_structure": "a measured one from the Crystallography Open Database", "before_relaxation": {"space_group": "Pm-3m", "cell": {"a": 4.146}, "sites": [["Th", "1a", 0, 0, 0], ["Rh", "3c", 0, 0.5, 0.5]]}}, "measured": ["Measured at an unlisted temperature: a = 4.146 Å (Murabayashi and Kleykamp, Journal of the Less-Common Metals 39, 235, 1975; COD 1522560). The relaxed volume is 6.7% smaller."], "notes_on_the_results": {"notes": ["Relaxed ThRh₃: space group Pm-3m, 4 atoms in the primitive cell, 16.63 Å³ per atom, 13.50 g/cm³", "Neighbours: Th has 12 Rh at 2.86 Å [cuboctahedron]. Rh has 4 Th at 2.86 Å and 8 Rh at 2.86 Å [cuboctahedron].", "Formation energy: −0.896 eV per atom, from fcc Th (space group Fm-3m) and fcc Rh (space group Fm-3m).", "Magnetism: no moments. No lower state with moments came from a search in r²SCAN, or from a start with high spins in HSEsol.", "r²SCAN had relaxed the crystal to 17.26 Å³ per atom.", "Band gap (HSEsol): none, so it is a metal."]}, "run_times": {"this_calculation": ["r²SCAN single point, 12 runs: from 4 s (4 atoms, 432 k-points, light settings) to 34 s (8 atoms, 216 k-points, spin-polarised, light settings) on 4 vCPUs, summing to 2.0 min.", "r²SCAN relaxation, 3 runs (4 atoms): from 12 s (9×9×9 k-mesh, spin-polarised, 5 steps) to 14 s (3,456 k-points, 3 steps) on 4 vCPUs (AMD EPYC), summing to 38 s.", "HSEsol single point, 3 runs (4 atoms, 500 k-points): from 54 s to 2.8 min (spin-polarised) on 16 vCPUs (Intel Xeon), summing to 5.9 min.", "HSEsol relaxation (4 atoms, 500 k-points, 6 steps): 2.9 min on 16 vCPUs (Intel Xeon).", "Together these used 2.5 vCPU-hours."]}}